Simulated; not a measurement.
{"formula": "MnNpI6", "space_group": "P-31m", "property": "Mössbauer parameters", "of": {"nucleus": "237Np"}, "method": {"name": "r²SCAN+rVV10", "program": "dft", "known_error": "In our tests its isomer shifts missed 6 measured ones by 6 mm/s on average, of a range of 92."}, "notes": ["The parameters are for atoms at rest. They are calculated with harder PAW data than usual. Velocities are for the γ ray of 59.54 keV. They are calculated without the U, on the structure and in the magnetic order that r²SCAN+U+rVV10 gave. The coupling is eQVzz, for the ground level's tabulated quadrupole moment Q of +3886 mb (Stone, IAEA, INDC(NDS)-0833, 2021).", "The isomer shift is against NpAl₂, from the density at the nucleus by a straight line that is fitted to the measured shifts of 6 sites. So few sites, of which only one is in a metal, make the known error itself unsure. The one of Np(VI) was missed by 16 mm/s when it was left out of the fit. We haven't compared this nucleus's calculated couplings with measured ones.", "Spin–orbit coupling is left out, which can move the gradients at and beside Np and I. In our tests it moved some heavy elements' by next to nothing, and Bi's in Bi₂Se₃ by over half.", "The gradients are those of the magnetic state, whose order, uneven filling of the orbitals or slight distortion can give a site a gradient or an asymmetry that the structure's symmetry forbids.", "The remaining notes are on the crystal's structure and ground state.", "A partly filled 5f shell has several states in r²SCAN, and a calculation can end in one that is up to 0.1 eV per atom above the lowest, with another gap and another ranking of the magnetic orders.", "The ground state's moments on neptunium are the spins alone, without the orbital moments that spin–orbit coupling brings. The real moments on neptunium, and their order, may be quite different, or they may vanish.", "r²SCAN puts the filled 5f levels of neptunium too high and the empty ones too low, so the real gap may be much wider than r²SCAN's, as it was by 1.5 to 2 eV in our tests of three dioxides.", "r²SCAN+U+rVV10 can choose the wrong magnetic order, or give one to a crystal that really has none."], "values": {"sites": {"Np": {"isomer_shift_mm_per_s": 2, "quadrupole_coupling_mm_per_s": null}}}, "structure": {"cell": {"a": 7.258, "c": 7.128}, "sites": [["Mn", "1a", 0, 0, 0], ["Np", "1b", 0, 0, 0.5], ["I", "6k", 0.3252, 0, 0.2418]], "relaxed_in": "r²SCAN+U+rVV10 (U = 1.7 eV on Mn)", "starting_structure": "a calculated one from the Alexandria database"}, "ground_state": {"method": "r²SCAN+U+rVV10", "program": "dft", "energy_above_hull_meV_per_atom": 15, "magnetic_order": "antiferromagnetic"}, "notes_on_the_results": {"notes": ["At Np the calculation gives a quadrupole coupling eQVzz of −15.94 mm/s, from Vzz = −8.15 along c and η = 0.00, with Vzz in 10²¹ V/m².", "No quadrupole coupling is given as a value, since the f shell may be partly filled, and this calculation can't be relied on for which of its orbitals are filled.", "No hyperfine field is given, since at Np it usually comes mostly from the 5f electrons' orbital moment, which needs spin–orbit coupling.", "The remaining notes are on the crystal's structure and ground state.", "The crystal's relaxation began in space group C2/m with 8 atoms in the primitive cell, and ended within 0.03 Å of the higher symmetry of space group P-31m."]}, "run_times": {"this_property": ["r²SCAN+rVV10 single point, 2 runs (16 atoms, spin-polarised): 77 s (60 k-points) and 8.8 min (16 k-points) on 16 vCPUs.", "r²SCAN+rVV10 single point with electric field gradients (16 atoms, 60 k-points, spin-polarised, 800 eV cutoff): 29 min on 32 vCPUs (Intel Xeon).", "Together these used 18 vCPU-hours."]}}